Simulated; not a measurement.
{"material": "amorphous SiO₂/largely crystalline HfO₂ with an oxide layer of 75% Po and 25% La", "family": "dipole layers between amorphous silica and largely crystalline hafnia", "design": {"dopant": "La", "codopant": "Po", "share": 75}, "added_cations_1e14_per_cm2": {"La": 1.81, "Po": 5.44}, "method": "Learned potentials made this structure. NEP89 quenched the two films, and PET-MAD relaxed them, and then, with every mass set to 25 u, melted the middle of the stack at 5000 K, held it at 3200 K for 4.5 ps, cooled it to 1400 K in 9 ps and then to 100 K, and relaxed it. r²SCAN at 500 eV (PAW, Γ point, dipole correction) then relaxed it for up to 12 steps, towards 0.12 eV/Å. Atoms tagged 0 stayed where the potentials put them, and those tagged 2 moved as one body. The undoped stacks' and crystalline oxides' values were calculated beforehand in the DFT code, with the same PAW files. A threshold shift is the vacuum step of a blank, which is the same stack with a layer of HfO₂, less this stack's.", "check_against_measurements": "This method missed its check: for six elements, differences between mean shifts were 0.32 V off, where 0.25 was allowed and predicting no change gives 0.44. That supports a large change's direction, and not its size. The other quantities are unchecked. No measured shift was compared for Po.", "limits": "There is no silicon channel, gate metal or fixed charge, and the layer was put at the interface by hand. The potentials have no explicit long-range electrostatics. PET-MAD's energies favour large dipoles more than r²SCAN's do, so it probably exaggerates differences between layers. The slab's free faces can set its gap. The melt's height is fixed by an assumed volume for each oxide, which the added thickness mostly repeats.", "note": "This is one small glass. Its step scatters from glass to glass by 0.6 to 1.2 V, depending on the layer, so only the mean of many is a prediction. A state's shares are as the DFT code divides it among the atoms, and another division would give other shares.", "zero_of_the_shifts": "The blank only adds HfO₂ to HfO₂, which should shift nothing, yet its vacuum step lies 0.26 ± 0.05 V from that of the stack with no layer, for an unknown cause. So the zero of these shifts is unsure by about that much, and those from the blank were mostly more negative than the measured ones.", "threshold_shift_of_all_cells_V": {"mean": -0.697, "standard_error": 0.066, "cells": 127, "mean_from_the_stack_with_no_layer": -0.438}, "left_out_of_the_mean_because": "the gap was under 0.2 eV", "r2SCAN": {"vacuum_step_hafnia_less_silica_eV": 0.99, "slab_gap_eV": 0.046, "highest_filled_state_shares": {"Si": 0.0, "O": 0.96, "Hf": 0.04, "Po": 0.0, "La": 0.0}, "lowest_empty_state_shares": {"Si": 0.04, "O": 0.43, "Hf": 0.0, "Po": 0.53, "La": 0.0}, "threshold_shift_V": -3.082, "largest_force_left_eV_per_angstrom": 0.16, "dopants": {"La": {"effective_coordination_number": 6.35, "oxygen_bond_angstrom": 2.465, "share_of_its_oxygens_on_Si": 0.23, "share_of_its_oxygens_on_Hf": 0.77}, "Po": {"effective_coordination_number": 3.63, "oxygen_bond_angstrom": 2.088, "share_of_its_oxygens_on_Si": 0.48, "share_of_its_oxygens_on_Hf": 0.48}}, "Si_O_Si_bridges": 41, "oxygens_on_one_Si": 14, "O_O_bonds": 0}, "structure_from_the_learned_potentials": {"cell_angstrom": [10.5, 10.5, 30.0], "elements": "Si O Si Si Si O O O O Si O O Si O O O O O Si O O Si O O Si Si O Si O Si O O O O Si O O Si O Si O O O Si Si O Si Si Si O Si O O O Si O O O O O O O O Si O O O O O Si O O O Hf Hf Hf Hf Hf Hf O Hf O Hf O O O O O Hf Hf O O O O Hf O O O Hf O O O O O Hf O O O O Hf Hf Hf Hf O O O O O O O O Hf O Hf O O O Hf O O O O Hf O O O O Hf O Hf O O Hf O Po Po Po Po O Po La O La O O O O O O O O O O Po O O O", "tags": "11110110001110111110001100100110001001000111100100111100011001000011011112122121111121212221122221111212121121221211221111211221112211222222122211111111111111111111111", "positions_angstrom": [[6.414, 6.408, 13.866], [8.128, 2.531, 14.339], [2.116, 9.649, 11.289], [2.229, 7.143, 9.75], [8.864, 7.868, 6.651], [9.656, 2.282, 12.012], [1.49, 5.914, 10.518], [5.533, 2.681, 6.988], [7.373, 4.471, 6.348], [2.384, 2.802, 9.204], [1.397, 8.681, 17.453], [9.415, 4.219, 10.476], [5.86, 4.128, 11.847], [10.433, 10.126, 8.879], [2.79, 10.238, 9.943], [8.561, 1.232, 10.017], [9.135, 8.063, 10.704], [3.613, 2.056, 10.008], [7.981, 7.543, 9.721], [9.747, 3.645, 5.699], [7.304, 3.575, 8.792], [9.928, 2.061, 6.079], [4.8, 3.376, 12.812], [7.4, 6.451, 15.116], [4.35, 5.27, 9.108], [6.373, 3.944, 7.498], [2.47, 8.076, 11.074], [0.784, 9.171, 7.867], [3.167, 4.187, 8.989], [1.297, 5.826, 12.158], [0.212, 6.889, 12.735], [6.188, 0.344, 5.969], [8.029, 0.079, 7.815], [1.421, 7.861, 8.552], [0.041, 3.377, 11.204], [2.064, 2.247, 7.74], [4.922, 0.519, 8.322], [7.507, 1.06, 14.117], [10.311, 8.581, 6.73], [8.949, 4.845, 6.481], [3.718, 6.763, 9.187], [2.659, 5.93, 13.013], [6.636, 5.317, 12.676], [8.449, 4.63, 9.292], [4.202, 0.586, 9.771], [1.906, 10.106, 7.183], [2.13, 1.106, 6.607], [8.141, 1.863, 11.453], [5.07, 1.144, 6.822], [5.334, 5.141, 7.839], [3.318, 6.493, 14.407], [4.888, 6.178, 14.378], [5.223, 0.034, 10.917], [7.714, 5.954, 9.826], [7.746, 10.481, 6.209], [3.649, 1.097, 6.023], [9.071, 6.394, 5.976], [5.139, 4.87, 10.532], [9.924, 2.246, 16.562], [9.815, 1.931, 7.708], [0.899, 1.515, 5.608], [10.164, 4.793, 15.205], [9.45, 4.824, 8.038], [9.256, 0.728, 8.647], [8.181, 7.773, 8.136], [7.981, 8.925, 5.769], [0.771, 4.283, 12.336], [7.616, 0.715, 12.479], [8.751, 1.072, 5.492], [2.418, 9.512, 14.195], [6.558, 8.289, 10.069], [1.088, 2.763, 10.152], [3.434, 6.725, 18.743], [7.006, 9.147, 24.079], [5.193, 7.829, 19.082], [8.756, 6.563, 22.98], [5.253, 1.311, 22.978], [3.615, 2.268, 20.145], [5.254, 6.56, 22.981], [7.248, 6.979, 19.274], [6.886, 5.177, 20.367], [3.561, 3.768, 18.449], [5.606, 3.305, 17.871], [9.523, 10.386, 18.236], [1.752, 10.442, 24.449], [9.995, 3.121, 19.469], [0.009, 5.154, 22.501], [1.885, 1.37, 20.88], [0.005, 9.15, 24.08], [1.754, 6.561, 22.985], [0.001, 10.404, 22.496], [1.972, 3.989, 20.457], [7.106, 4.056, 16.723], [3.502, 10.399, 22.494], [0.005, 3.898, 24.082], [7.006, 2.424, 22.69], [1.752, 2.748, 24.505], [5.229, 6.504, 20.815], [0.2, 4.969, 20.016], [1.84, 6.574, 20.801], [8.822, 5.704, 20.801], [8.756, 7.999, 24.507], [8.664, 1.04, 20.719], [5.254, 10.44, 24.45], [6.797, 1.023, 19.822], [0.006, 7.68, 22.69], [2.596, 5.848, 15.697], [0.585, 9.428, 20.095], [8.752, 10.44, 24.454], [2.031, 8.199, 19.421], [8.756, 1.312, 22.979], [3.505, 9.147, 24.078], [0.132, 0.883, 20.09], [1.754, 8.001, 24.508], [3.765, 9.124, 19.559], [5.184, 1.226, 20.959], [7.006, 10.397, 22.494], [3.504, 7.674, 22.692], [6.668, 9.623, 19.165], [0.045, 6.988, 19.054], [5.82, 7.834, 17.171], [7.175, 6.14, 17.174], [0.004, 2.432, 22.687], [2.496, 4.141, 16.793], [8.63, 7.968, 17.3], [7.005, 7.674, 22.691], [8.751, 5.19, 24.451], [3.48, 5.299, 20.228], [7.183, 3.343, 19.471], [7.274, 1.579, 17.804], [5.254, 2.748, 24.504], [3.501, 5.147, 22.498], [8.68, 3.215, 17.883], [4.867, 3.841, 20.593], [7.002, 5.148, 22.496], [3.504, 2.425, 22.691], [5.252, 5.189, 24.454], [3.503, 3.896, 24.081], [8.756, 2.748, 24.507], [1.752, 1.313, 22.976], [0.533, 9.871, 11.49], [5.255, 7.999, 24.505], [7.005, 3.896, 24.079], [1.754, 5.191, 24.461], [9.792, 8.719, 12.658], [10.245, 2.914, 14.657], [5.286, 8.543, 11.578], [0.651, 0.07, 16.918], [1.954, 2.846, 15.384], [8.971, 8.338, 19.346], [0.115, 6.573, 16.639], [2.895, 10.042, 12.663], [6.987, 9.884, 16.761], [3.195, 8.105, 14.395], [1.444, 1.122, 18.393], [8.281, 10.356, 14.858], [5.747, 5.325, 18.439], [5.938, 0.981, 14.681], [2.896, 0.144, 15.216], [4.873, 1.594, 18.651], [4.45, 3.213, 16.055], [6.559, 7.918, 13.094], [7.033, 3.05, 11.384], [4.06, 2.083, 14.411], [8.908, 5.253, 17.91], [1.083, 4.885, 17.945], [0.811, 9.22, 14.198]]}, "structure_after_r2SCAN": {"cell_angstrom": [10.5, 10.5, 30.0], "elements": "Si O Si Si Si O O O O Si O O Si O O O O O Si O O Si O O Si Si O Si O Si O O O O Si O O Si O Si O O O Si Si O Si Si Si O Si O O O Si O O O O O O O O Si O O O O O Si O O O Hf Hf Hf Hf Hf Hf O Hf O Hf O O O O O Hf Hf O O O O Hf O O O Hf O O O O O Hf O O O O Hf Hf Hf Hf O O O O O O O O Hf O Hf O O O Hf O O O O Hf O O O O Hf O Hf O O Hf O Po Po Po Po O Po La O La O O O O O O O O O O Po O O O", "tags": "11110110001110111110001100100110001001000111100100111100011001000011011112122121111121212221122221111212121121221211221111211221112211222222122211111111111111111111111", "positions_angstrom": [[6.535, 6.382, 13.673], [8.314, 2.334, 14.253], [2.049, 9.707, 11.227], [2.239, 7.163, 9.749], [8.864, 7.868, 6.651], [9.677, 2.257, 11.964], [1.454, 5.967, 10.493], [5.533, 2.681, 6.988], [7.373, 4.471, 6.348], [2.384, 2.802, 9.204], [1.517, 8.494, 17.221], [9.406, 4.229, 10.476], [5.865, 4.074, 11.806], [10.433, 10.126, 8.879], [2.717, 10.302, 9.872], [8.566, 1.25, 9.984], [8.938, 8.19, 10.716], [3.624, 2.065, 10.007], [7.886, 7.557, 9.706], [9.747, 3.645, 5.699], [7.304, 3.575, 8.792], [9.928, 2.061, 6.079], [4.78, 3.388, 12.781], [7.508, 6.376, 14.915], [4.35, 5.27, 9.108], [6.373, 3.944, 7.498], [2.512, 8.149, 11.025], [0.784, 9.171, 7.867], [3.167, 4.187, 8.989], [1.23, 5.835, 12.129], [0.05, 6.821, 12.625], [6.188, 0.344, 5.969], [8.029, 0.079, 7.815], [1.421, 7.861, 8.552], [0.039, 3.371, 11.173], [2.064, 2.247, 7.74], [4.922, 0.519, 8.322], [7.663, 0.864, 14.053], [10.311, 8.581, 6.73], [8.949, 4.845, 6.481], [3.718, 6.763, 9.187], [2.603, 6.062, 12.93], [6.744, 5.234, 12.548], [8.445, 4.637, 9.291], [4.175, 0.578, 9.762], [1.906, 10.106, 7.183], [2.13, 1.106, 6.607], [8.153, 1.812, 11.441], [5.07, 1.144, 6.822], [5.334, 5.141, 7.839], [3.412, 6.618, 14.241], [4.962, 6.26, 14.049], [5.175, -0.028, 10.899], [7.707, 5.956, 9.81], [7.746, 10.481, 6.209], [3.649, 1.097, 6.023], [9.071, 6.394, 5.976], [5.145, 4.848, 10.507], [10.146, 2.15, 16.466], [9.815, 1.931, 7.708], [0.899, 1.515, 5.608], [10.188, 4.643, 14.92], [9.45, 4.824, 8.038], [9.256, 0.728, 8.647], [8.181, 7.773, 8.136], [7.981, 8.925, 5.769], [0.823, 4.258, 12.267], [7.696, 0.584, 12.389], [8.751, 1.072, 5.492], [2.424, 9.548, 14.081], [6.376, 8.181, 9.965], [1.067, 2.741, 10.111], [3.588, 6.524, 18.485], [7.205, 9.077, 23.864], [5.344, 7.708, 18.843], [8.955, 6.493, 22.766], [5.453, 1.241, 22.763], [3.794, 2.118, 19.961], [5.453, 6.49, 22.767], [7.358, 6.81, 19.016], [7.013, 5.077, 20.184], [3.743, 3.611, 18.292], [5.828, 3.151, 17.773], [9.615, 10.118, 18.148], [1.952, 10.372, 24.234], [10.151, 3.149, 19.396], [0.208, 5.084, 22.286], [2.064, 1.232, 20.664], [0.204, 9.08, 23.865], [1.953, 6.491, 22.77], [0.2, 10.334, 22.281], [2.198, 3.855, 20.288], [7.311, 3.883, 16.581], [3.702, 10.329, 22.279], [0.204, 3.828, 23.867], [7.205, 2.354, 22.475], [1.951, 2.678, 24.291], [5.398, 6.415, 20.593], [0.46, 4.847, 19.989], [2.056, 6.441, 20.607], [9.003, 5.916, 20.586], [8.955, 7.929, 24.292], [8.875, 0.926, 20.535], [5.453, 10.37, 24.236], [7.004, 0.807, 19.697], [0.205, 7.61, 22.475], [2.774, 5.985, 15.562], [0.755, 9.113, 19.968], [8.952, 10.37, 24.24], [2.204, 7.998, 19.156], [8.955, 1.242, 22.765], [3.704, 9.077, 23.864], [0.322, 0.52, 20.017], [1.954, 7.931, 24.294], [3.895, 8.972, 19.287], [5.376, 1.138, 20.758], [7.206, 10.327, 22.28], [3.703, 7.604, 22.478], [6.797, 9.43, 19.035], [0.308, 6.725, 18.836], [5.979, 7.725, 16.942], [7.327, 5.971, 16.967], [0.203, 2.362, 22.472], [2.846, 4.223, 16.64], [8.811, 7.737, 17.135], [7.205, 7.604, 22.476], [8.951, 5.12, 24.237], [3.696, 5.164, 20.05], [7.397, 3.283, 19.324], [7.527, 1.429, 17.739], [5.454, 2.678, 24.289], [3.7, 5.077, 22.284], [8.9, 3.119, 17.81], [5.112, 3.737, 20.362], [7.201, 5.078, 22.281], [3.703, 2.355, 22.476], [5.452, 5.119, 24.239], [3.702, 3.826, 23.867], [8.955, 2.678, 24.293], [1.951, 1.243, 22.762], [0.463, 9.832, 11.435], [5.454, 7.929, 24.29], [7.204, 3.826, 23.865], [1.954, 5.121, 24.246], [9.741, 8.711, 12.657], [10.372, 2.756, 14.57], [5.278, 8.504, 11.568], [0.663, -0.157, 16.817], [2.323, 3.012, 15.082], [9.157, 7.892, 19.275], [0.241, 6.396, 16.43], [2.805, 10.19, 12.573], [7.295, 9.705, 16.696], [3.396, 8.243, 14.155], [1.521, 0.842, 18.256], [8.584, 10.154, 14.639], [5.873, 5.2, 18.218], [6.149, 0.754, 14.648], [2.775, 0.188, 15.133], [5.051, 1.431, 18.449], [4.759, 3.184, 15.902], [6.74, 7.879, 12.874], [7.002, 2.946, 11.368], [4.168, 2.051, 14.38], [9.067, 5.145, 17.702], [1.275, 4.673, 17.627], [0.873, 9.046, 14.078]]}, "run_times": ["melt and quench of 2 cells with the learned potential PET-MAD, 64 runs (167 atoms): 2,121 to 5,614 s each on 4 vCPUs (AMD EPYC, Intel Xeon).", "r²SCAN relaxation, 128 runs (167 atoms): 525 to 2,650 s each on 16 vCPUs (AMD EPYC, Intel Xeon).", "HSE06 single point, 4 runs (167 atoms): 605 to 1,013 s each on 16 vCPUs (AMD EPYC)."]}